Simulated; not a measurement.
{"formula": "La3YNi8", "space_group": "R3m", "property": "electric field gradients and quadrupole couplings", "method": {"name": "r²SCAN", "program": "our DFT code", "known_error": "In our tests on 74 crystals, 83 quadrupole couplings of various elements lay typically 10% from the measured ones, and within 25% four times in five, though small ones can be far off."}, "notes": ["The gradients are for atoms at rest. Vzz is the tensor's principal value of largest size. A coupling is the size of eQVzz/h, for the isotope's tabulated quadrupole moment Q (Stone, IAEA, INDC(NDS)-0833, 2021). A site's number counts its element's sites in the structure's order.", "The gradient at Ni1, Ni2, Ni3 and Ni4 is less sure than the known error says. In our repeats of gradients over 0.3 × 10²¹ V/m² that passed our other checks, our DFT code's and VASP's sizes differed by over a quarter at 17 of 48 sites of Ni and 12 of 44 of Ir, against 4% of all others."], "caution": "Some of these results are doubtful; see the notes after them.", "structure": {"cell": {"a": 5.135, "c": 25.187}, "sites": [["La", "3a", 0, 0, 0], ["La", "3a", 0, 0, 0.1253], ["La", "3a", 0, 0, 0.5005], ["Y", "3a", 0, 0, 0.6249], ["Ni", "3a", 0, 0, 0.3121], ["Ni", "3a", 0, 0, 0.8128], ["Ni", "9b", 0.1662, 0.8338, 0.8977], ["Ni", "9b", 0.1681, 0.8319, 0.3944]], "relaxed_in": "r²SCAN", "starting_structure": "a calculated one from the Alexandria database"}, "values": {"sites": {"La1": {"Vzz_1e21_V_per_m2": 3.25, "asymmetry": 0.0, "Vzz_axis": "along c (towards a neighbouring La)", "isotope": "139La", "quadrupole_coupling_size_MHz": 16.2, "highest_NQR_line_MHz": 3.47}, "La2": {"Vzz_1e21_V_per_m2": -0.59, "asymmetry": 0.0, "Vzz_axis": "along c (towards a neighbouring La)", "isotope": "139La", "quadrupole_coupling_size_MHz": 2.95, "highest_NQR_line_MHz": 0.633}, "La3": {"Vzz_1e21_V_per_m2": -2.8, "asymmetry": 0.0, "Vzz_axis": "along c (towards a neighbouring Y)", "isotope": "139La", "quadrupole_coupling_size_MHz": 14.0, "highest_NQR_line_MHz": 2.99}, "Y": {"Vzz_1e21_V_per_m2": 0.4, "asymmetry": 0.0}, "Ni1": {"Vzz_1e21_V_per_m2": -2.35, "asymmetry": 0.0, "isotope": "61Ni", "quadrupole_coupling_size_MHz": 9.19, "highest_NQR_line_MHz": 4.59}, "Ni2": {"Vzz_1e21_V_per_m2": -3.97, "asymmetry": 0.0, "isotope": "61Ni", "quadrupole_coupling_size_MHz": 15.6, "highest_NQR_line_MHz": 7.78}, "Ni3": {"Vzz_1e21_V_per_m2": -3.05, "asymmetry": 0.49, "isotope": "61Ni", "quadrupole_coupling_size_MHz": 12.0, "highest_NQR_line_MHz": 6.22}, "Ni4": {"Vzz_1e21_V_per_m2": -3.19, "asymmetry": 0.5, "isotope": "61Ni", "quadrupole_coupling_size_MHz": 12.5, "highest_NQR_line_MHz": 6.5}}}, "ground_state": {"method": "r²SCAN", "program": "our DFT code", "energy_above_hull_meV_per_atom": 26, "magnetic_order": "none"}, "notes_on_the_results": {"notes": ["At Y, Ni1, Ni2, Ni3 and Ni4, a coarser mesh of k-points may change the gradient by up to a quarter, or by 0.04 × 10²¹ V/m² where it is small."]}, "run_times": {"this_property": ["Our DFT code, r²SCAN single point with electric field gradients (12 atoms, 1,323 k-points): 27 s on 16 vCPUs (AMD EPYC).", "Our DFT code, r²SCAN single point with electric field gradients (12 atoms, 500 k-points): 46 s on 4 vCPUs (AMD EPYC).", "Together these used 10 vCPU-minutes."]}}